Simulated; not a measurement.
{"formula": "C22H17P", "space_group": "P2_1", "property": "Bader charges", "method": {"name": "r²SCAN+rVV10, with Bader's analysis of the density", "program": "our DFT code", "known_error": "In our tests on over 100 crystals, our DFT code's and VASP's mean charges of an element differed by 0.01 e in the median, and by about 0.3 e at most, in perchlorates, where our DFT code's match a calculation with all the electrons."}, "notes": ["Sites are numbered by element in the order of the structure's list, and are given only where an element's atoms differ by 0.05 e or more.", "A Bader charge is not an oxidation state: in a salt it's usually smaller, and in an alloy it also counts how the atoms share the space.", "Our own script averages the atoms' charges, and gives any maximum of the density on a bond between two like atoms of a non-metal or metalloid to those atoms."], "caution": "The crystal's structure or ground state is in some doubt; see the notes after the results.", "structure": {"cell": {"a": 12.01, "b": 5.655, "c": 12.446, "beta": 115.45}, "sites": [["C", "2a", 0.0178, 0, 0.3648], ["C", "2a", 0.027, 0.1976, 0.3054], ["C", "2a", 0.0319, 0.9568, 0.8734], ["C", "2a", 0.0457, 0.7462, 0.8207], ["C", "2a", 0.0971, 0.9951, 0.489], ["C", "2a", 0.1014, 0.9992, 0.9941], ["C", "2a", 0.1329, 0.5809, 0.8933], ["C", "2a", 0.1724, 0.1877, 0.5325], ["C", "2a", 0.1871, 0.833, 0.0644], ["C", "2a", 0.2028, 0.6242, 0.0132], ["C", "2a", 0.2525, 0.2322, 0.6572], ["C", "2a", 0.2607, 0.0686, 0.7456], ["C", "2a", 0.2626, 0.4316, 0.378], ["C", "2a", 0.292, 0.2524, 0.3173], ["C", "2a", 0.321, 0.442, 0.6943], ["C", "2a", 0.335, 0.6359, 0.4113], ["C", "2a", 0.3331, 0.1136, 0.865], ["C", "2a", 0.3921, 0.2771, 0.2903], ["C", "2a", 0.3944, 0.4854, 0.8139], ["C", "2a", 0.401, 0.3223, 0.9001], ["C", "2a", 0.4365, 0.6587, 0.3855], ["C", "2a", 0.4645, 0.4802, 0.3242], ["H", "2a", 0.0342, 0.589, 0.1804], ["H", "2a", 0.0467, 0.3573, 0.6766], ["H", "2a", 0.088, 0.1625, 0.0327], ["H", "2a", 0.0934, 0.849, 0.5438], ["H", "2a", 0.1464, 0.4166, 0.8559], ["H", "2a", 0.2083, 0.9057, 0.721], ["H", "2a", 0.2416, 0.8631, 0.1587], ["H", "2a", 0.2357, 0.0942, 0.2915], ["H", "2a", 0.2694, 0.4939, 0.0676], ["H", "2a", 0.3121, 0.7779, 0.457], ["H", "2a", 0.3152, 0.5737, 0.6287], ["H", "2a", 0.3342, 0.9866, 0.9309], ["H", "2a", 0.4136, 0.1367, 0.2428], ["H", "2a", 0.4447, 0.6507, 0.8401], ["H", "2a", 0.4559, 0.361, 0.9933], ["H", "2a", 0.4575, 1.0004, 0.6973], ["H", "2a", 0.493, 0.8167, 0.413], ["P", "2a", 0.1304, 0.4029, 0.4133]], "relaxed_in": "r²SCAN+rVV10", "starting_structure": "a measured one from the Crystallography Open Database"}, "values": {"mean_charges_e": {"C": -0.12, "H": 0.05, "P": 1.74}, "charges_of_unlike_sites_e": {"C1": -0.04, "C2": -0.67, "C3": -0.05, "C4": 0.0, "C5": -0.05, "C6": -0.04, "C7": -0.04, "C8": -0.64, "C9": -0.05, "C10": -0.04, "C11": 0.0, "C12": -0.06, "C13": -0.61, "C14": -0.03, "C15": -0.05, "C16": -0.05, "C17": -0.05, "C18": -0.05, "C19": -0.04, "C20": -0.04, "C21": -0.04, "C22": -0.05}, "mean_basin_volumes_Å3": {"C": 11.5, "H": 6.5, "P": 15.4}}, "ground_state": {"method": "r²SCAN+rVV10", "program": "our DFT code", "energy_above_hull_meV_per_atom": 175, "magnetic_order": "none"}, "notes_on_the_results": {"notes": ["The remaining notes are on the crystal's structure and ground state.", "In our tests on crystals of molecules, so narrow a gap in r²SCAN+rVV10 was typically 25 to 40% narrower than HSE06's, which may itself be too narrow."]}, "run_times": {"this_property": ["Our DFT code, r²SCAN+rVV10 single point with Bader charges (80 atoms, 63 k-points): 30 s on 16 vCPUs (AMD EPYC)."]}}